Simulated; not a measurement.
{"formula": "Ca3N2", "space_group": "Pbcn", "property": "refractive index and optical absorption", "method": {"name": "r²SCAN by independent particles, moved to HSE06's gap, without excitons, local fields, phonons or spin–orbit coupling", "program": "dft", "known_error": "In our tests on 54 crystals with direct gaps over 1.2 eV, it missed the refractive index measured below the gap by 3% on average, while Abbe numbers were about a quarter too high, and absorption near the edge was often only half the measured."}, "notes": ["The onsets share the error of HSE06's gap. In our tests on 150 semiconductors to which it gave 1 to 4 eV, HSE06 missed the measured gap by 0.3 eV on average, and was up to about 1 eV too narrow in ionic ones.", "The remaining notes are on the crystal's structure and ground state.", "The gap in r²SCAN is typically 20 to 30% too narrow, by our tests."], "caution": "The crystal's structure or ground state is in some doubt; see the notes after the results.", "structure": {"cell": {"a": 8.899, "b": 6.178, "c": 6.322}, "sites": [["Ca", "4c", 0, 0.0442, 0.25], ["Ca", "8d", 0.1526, 0.3934, 0.6052], ["N", "8d", 0.1121, 0.2473, 0.9687]], "relaxed_in": "r²SCAN", "starting_structure": "a calculated one from the Alexandria database"}, "values": {"refractive_index_at_long_wavelengths": 2.35, "electronic_permittivity": 5.54, "refractive_index_at_589_nm": 2.57, "refractive_index_at_589_nm_by_polarisation": {"along a": 2.57, "along b": 2.53, "along c": 2.6}, "birefringence_at_long_wavelengths": 0.035, "birefringence_at_589_nm": 0.071, "abbe_number": null, "onset_of_direct_absorption_at_1_per_μm_eV": 2.43, "onset_above_band_gap_eV": 0.17, "onset_of_direct_absorption_at_10_per_μm_eV": 3.49, "direct_absorption_at_589_nm_per_μm": 0, "efficiency_of_an_ideal_solar_cell_0.5_μm_thick_by_direct_absorption_percent": 13.1}, "ground_state": {"method": "r²SCAN", "program": "dft", "energy_above_hull_meV_per_atom": 32, "magnetic_order": "none"}, "notes_on_the_results": {"notes": ["Every transition is moved up by 0.45 eV, which makes the least direct gap 2.31 eV, as in HSE06. The band gap in HSE06 is 2.26 eV, and without phonons nothing is absorbed between the two.", "The transition across r²SCAN's least direct gap, at Γ, is weak: its Kane energy 2|p|²/m is 0.78 eV, as a mean over polarisations (0.00 along a, 0.00 along b and 2.3 along c). That is summed over the 3 transitions within about 0.03 eV of the lowest. The first transition at that point whose mean Kane energy is 1 eV or more lies 0.12 eV higher.", "Some polarisation reaches 1 per μm at 2.34 eV, and at 2.48 eV all of them do, a spread of 0.13 eV. By axis, it is first reached at 2.43 eV along a, 2.48 eV along b and 2.34 eV along c.", "Up to 9 eV, the mean ε₂, smoothed by 0.1 eV, has a peak of 9.6 at 4.1 eV.", "The mean index rises by 0.2192 from 656 to 486 nm, for an Abbe number of 7.1, which doesn't count, since the crystal absorbs at or near those wavelengths.", "Sunlight (AM1.5G) offers 9.5 mA/cm² above the band gap of 2.26 eV, of which a film 500 nm thick on a mirror, with no reflection at its front, absorbs 7.2. With only the radiative loss of a perfect absorber with that gap, a film's efficiency would be 13.1%.", "The remaining notes are on the crystal's structure and ground state.", "The crystal lies 32 meV per atom above another structure of this formula, one from the Materials Project in space group Ia-3."]}, "run_times": {"this_property": ["HSE06 single point with band energies (20 atoms, 36 k-points, bands at 7 k-points): 24 s on 16 vCPUs (AMD EPYC).", "r²SCAN single point with independent-particle optics (20 atoms, 72 k-points, 36-point k-mesh for the optics, 210 bands, k·p interpolation between the k-points): 96 s on 4 vCPUs (AMD EPYC).", "r²SCAN single point with independent-particle optics (20 atoms, 72 k-points, 1 k-point for the optics, 91 empty bands): 29 s on 4 vCPUs (AMD EPYC).", "Together these used 15 vCPU-minutes."]}}